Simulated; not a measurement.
{"formula": "ZnAl2O4", "space_group": "Fd-3m", "property": "the optical frequencies, with the atoms that move in each", "method": {"name": "lattice dynamics at Γ, starting from the crystal as relaxed in r²SCAN+rVV10", "program": "our DFT code", "run_in": "r²SCAN+rVV10", "as_run": ["Our DFT code calculated the vibrations at Γ from displacements in r²SCAN+rVV10, for the relaxed crystal."], "in_general": "The harmonic frequencies at the zone centre of the primitive cell are calculated in the ground state's own method and magnetic order, for a metal or an insulator. They leave out the longitudinal shift, anharmonicity and the rest of the zone, so they can't show that a crystal is stable. Against 15 or more crystals' measurements, r²SCAN's and HSE06's highest frequency was typically 2 or 3% off, more if soft. Our DFT code gives the force constants, or VASP the forces on displaced atoms, from which our own scripts take them. The scripts impose the crystal's symmetry and the acoustic sum rule, and find the modes."}, "notes": ["Our DFT code calculated the vibrations at Γ from displacements in r²SCAN+rVV10, for the relaxed crystal."], "values": {"lowest_optical_vibration_at_Γ_in_cm⁻¹": 194, "highest_vibration_at_Γ_without_the_longitudinal_shift_in_cm⁻¹": 786}, "structure": {"origin_choice": 2, "cell": {"a": 8.062}, "sites": [["Zn", "8a", 0.125, 0.125, 0.125], ["Al", "16d", 0.5, 0.5, 0.5], ["O", "32e", 0.264, 0.264, 0.264]], "relaxed_in": "r²SCAN+rVV10", "starting_structure": "a measured one from the Crystallography Open Database"}, "notes_on_the_results": {"notes": ["Optical vibrations at Γ in cm⁻¹, each with the element that has the largest share of its kinetic energy: 194 (×3, 94% Zn), 221 (×3, 55% Zn), 257 (×3, 79% Al), 365 (×3, 100% O), 400 (×2, 99% Al), 425 (×2, 100% O), 477 (×3, 79% O), 489 (×3, 62% Al), 512 (×3, 95% O), 552 (×3, 50% O), 607 (×2, 99% O), 663 (×3, 58% O), 664 (×3, 99% O), 675 (100% Al), 775 (100% O), 786 (100% O). In a polar crystal these are the transverse frequencies.", "Each element's frequency in cm⁻¹, if one of its atoms moved in every primitive cell, all in step, with the other atoms held, as a root mean square over sites and directions: Zn 229, Al 458 and O 535. The root mean square of all the frequencies at Γ, with the three acoustic ones as zero, is 480 cm⁻¹."]}, "run_times": {"this_calculation": ["Our DFT code, r²SCAN+rVV10 finite-difference Γ-point phonons with their ground state (14 atoms, 4×4×4 k-mesh): 71 s on 16 vCPUs (AMD EPYC)."]}}